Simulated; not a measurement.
{"formula": "Tl4PuCl7", "space_group": "C2/m", "property": "magnetic ground state among collinear orders", "method": {"name": "r²SCAN+rVV10", "program": "dft", "known_error": "On compounds of Ce, Yb and the actinides in our tests, it told rightly whether a magnet has a net moment or is an antiferromagnet in 29 of 41, and gave moments to 30 of 43 that have no magnetic order."}, "notes": ["The moments are spins alone, and a site's is that within a sphere whose radius is about 0.4 of its atom's shortest bond.", "The values with spin–orbit coupling rest on a further run, with no atom moved and the spins started along c. All the others leave it out. A small change in an actinide's spin doesn't show that the coupling matters little.", "A partly filled 5f shell has several states in r²SCAN, and a calculation can end in one that is up to 0.1 eV per atom above the lowest, with another gap and another ranking of the magnetic orders.", "The moments on plutonium are the spins alone, without the orbital moment, which opposes the spin and is usually as large or larger. The real moments on plutonium, and their order, may be quite different, or they may vanish. With five 5f electrons plutonium's real moment is about 1 μB at most, and with six it is zero, so a larger spin here doesn't mean a larger real moment.", "The fillings of the 5f orbitals in these states weren't compared, so some of the difference between them may not be a coupling of the spins.", "r²SCAN puts the filled 5f levels of plutonium too high and the empty ones too low, so the real gap may be much wider than r²SCAN's, as it was by 1.5 to 2 eV in our tests of three dioxides.", "With spin–orbit coupling a gap in r²SCAN+rVV10 is usually too narrow, so it needn't be nearer the real one than the gap without."], "caution": "Some of these results are doubtful; see the notes after them.", "structure": {"cell": {"a": 19.511, "b": 5.42, "c": 7.121, "beta": 103.71}, "sites": [["Tl", "4i", 0.2941, 0, 0.7877], ["Tl", "4i", 0.4156, 0, 0.3708], ["Pu", "2a", 0, 0, 0], ["Cl", "2b", 0, 0.5, 0], ["Cl", "4i", 0.0775, 0, 0.3638], ["Cl", "4i", 0.1243, 0, 0.891], ["Cl", "4i", 0.271, 0, 0.3462]], "relaxed_in": "r²SCAN+rVV10", "starting_structure": "a calculated one from the Alexandria database"}, "values": {"magnetic_order": "antiferromagnetic", "kind_of_order_is_decided_in_this_method": true, "net_moment_μB_per_formula_unit": 0.0, "site_moments_μB": {"Pu": [4.68, -4.68]}, "with_spin_orbit": {"sizes_of_spin_moments_μB": {"Pu": 4.5}}, "without_it_on_the_same_k_points": {"sizes_of_spin_moments_μB": {"Pu": 4.67}}, "list_of_orders": [{"order": "the ground state's order (spins opposed in all of the Pu–Pu pairs at 5.39 Å, none at 7.14 Å and half at 10.13 Å)", "energy_meV_per_magnetic_atom": -20}, {"order": "parallel spins", "energy_meV_per_magnetic_atom": 0}, {"order": "spins opposed in none of the Pu–Pu pairs at 5.39 Å, none at 7.14 Å and all at 10.13 Å", "energy_meV_per_magnetic_atom": 6.3}, {"order": "spins opposed in all of the Pu–Pu pairs at 5.39 Å, all at 7.14 Å and half at 10.13 Å", "energy_meV_per_magnetic_atom": 11.5}]}, "ground_state": {"method": "r²SCAN+rVV10", "program": "dft", "energy_above_hull_meV_per_atom": 82}, "notes_on_the_results": {"notes": ["By their coarse meshes of k-points, the list's energies can be several meV off.", "Spins are opposed in all of the Pu–Pu pairs at 5.42 Å and in none at 7.12 Å. The spins form alternating (110) layers, 5.2 Å apart. The pairs that Cl bridges at over 140° are Pu–Cl–Pu at 5.42 Å (180°), all opposed.", "This is the lowest state found from ten collinear starts. The list's distances and energies, per Pu, are from rougher runs with fewer k-points, on the structure relaxed from parallel spins. With the two compared states relaxed and with the full k-points, this state lies 22 meV per Pu below parallel spins. The list leaves out further states, from +322 up."]}}